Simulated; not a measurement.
{"formula": "C12H14F3NO4SSn", "space_group": "P-1", "property": "Mössbauer parameters", "of": {"nucleus": "119Sn"}, "method": {"name": "r²SCAN+rVV10", "program": "dft", "known_error": "In our tests its isomer shifts missed 27 measured ones by 0.12 mm/s on average, and its splittings were typically a quarter off, and too large for tin(II)."}, "notes": ["The parameters are for atoms at rest. Velocities are for the γ ray of 23.87 keV. The splitting has the sign of eQVzz, for the excited level's tabulated quadrupole moment Q of −132 mb (Stone, IAEA, INDC(NDS)-0833, 2021).", "The isomer shift is against CaSnO₃ or SnO₂, from the density at the nucleus by a straight line that is fitted to the measured shifts of 27 sites. How well it ranks similar crystals hasn't been tested.", "Spin–orbit coupling is left out, which can move the gradients at and beside Sn. In our tests it moved some heavy elements' by next to nothing, and Bi's in Bi₂Se₃ by over half.", "The remaining notes are on the crystal's structure and ground state.", "In a crystal of molecules, the gap in r²SCAN+rVV10 was typically 35 to 45% narrower than by G₀W₀ in our tests."], "caution": "The crystal's structure or ground state is in some doubt; see the notes after the results.", "values": {"sites": {"Sn": {"isomer_shift_mm_per_s": 3.39, "quadrupole_splitting_mm_per_s": 3.01, "Vzz_1e21_V_per_m2": -35.7, "asymmetry": 0.32, "Vzz_axis": "at 44° to its shortest bond (to O)"}}}, "structure": {"cell": {"a": 6.033, "b": 9.716, "c": 13.446, "alpha": 78.25, "beta": 78.42, "gamma": 72.93}, "sites": [["N", "2i", 0.1078, 0.2756, 0.3027], ["H", "2i", 0.0397, 0.5875, 0.9366], ["H", "2i", 0.031, 0.2422, 0.0213], ["H", "2i", 0.1058, 0.7402, 0.8516], ["H", "2i", 0.1154, 0.4693, 0.7811], ["H", "2i", 0.2069, 0.4459, 0.1919], ["H", "2i", 0.1834, 0.4212, 0.4907], ["H", "2i", 0.1865, 0.6278, 0.3625], ["H", "2i", 0.3199, 0.1376, 0.1429], ["H", "2i", 0.3926, 0.4173, 0.0042], ["H", "2i", 0.4351, 0.2977, 0.2316], ["H", "2i", 0.3825, 0.7296, 0.9478], ["H", "2i", 0.4537, 0.2453, 0.9654], ["H", "2i", 0.4869, 0.3271, 0.7541], ["H", "2i", 0.4906, 0.2267, 0.5319], ["Sn", "2i", 0.2597, 0.0721, 0.4001], ["C", "2i", 0.0229, 0.2948, 0.0867], ["C", "2i", 0.0219, 0.1316, 0.8352], ["C", "2i", 0.1155, 0.6564, 0.6693], ["C", "2i", 0.2281, 0.517, 0.7192], ["C", "2i", 0.232, 0.7361, 0.5795], ["C", "2i", 0.2576, 0.3272, 0.2123], ["C", "2i", 0.2639, 0.256, 0.1193], ["C", "2i", 0.3488, 0.4234, 0.441], ["C", "2i", 0.3501, 0.5435, 0.3663], ["C", "2i", 0.443, 0.2997, 0.0304], ["C", "2i", 0.4549, 0.4311, 0.7035], ["C", "2i", 0.4658, 0.6966, 0.5347], ["O", "2i", 0.1008, 0.8584, 0.5373], ["O", "2i", 0.1545, 0.9437, 0.2988], ["O", "2i", 0.1637, 0.175, 0.6369], ["O", "2i", 0.2483, 0.9238, 0.7293], ["S", "2i", 0.0815, 0.0639, 0.7113], ["F", "2i", 0.0865, 0.9513, 0.0918], ["F", "2i", 0.1129, 0.731, 0.1715], ["F", "2i", 0.2249, 0.1289, 0.8623]], "relaxed_in": "r²SCAN+rVV10", "starting_structure": "a measured one from the Crystallography Open Database"}, "ground_state": {"method": "r²SCAN+rVV10", "program": "dft", "energy_above_hull_meV_per_atom": 294, "magnetic_order": "none"}, "notes_on_the_results": {"notes": ["By Löwdin's projections, Sn's valence shell holds 1.77 s and 1.33 p electrons, of which the p orbital along the axis of Vzz holds 0.66 electrons, and the two across it 0.34 each on average. These counts move charge from anions to cations, so they compare only between sites with like neighbours, and to about 0.03 electron. In our tests such counts followed large changes of a gradient, but not always those of about 10%. In a few test crystals an s electron was worth about +3.6 mm/s of shift, and a p electron −0.4.", "The remaining notes are on the crystal's structure and ground state.", "The crystal's relaxation moved far from the starting structure."]}, "run_times": {"this_property": ["r²SCAN+rVV10 single point with electric field gradients (72 atoms, 64 k-points): 55 s on 16 vCPUs (Intel Xeon).", "r²SCAN+rVV10 single point (72 atoms, 64 k-points): 83 s on 16 vCPUs (Intel Xeon).", "Together these used 37 vCPU-minutes."]}}